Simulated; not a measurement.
{"formula": "Ag2HgGeTe3Se", "space_group": "Cm", "property": "lattice thermal conductivity", "of": {"temperature_K": 300}, "method": {"name": "the phonons' Boltzmann equation with three-phonon, four-phonon and isotope scattering, and wave-like tunnelling between branches, on forces from r²SCAN+rVV10", "program": "The DFT code, phono3py 4.13 and FourPhonon 1.3, with our own scripts for the force constants", "known_error": "In our tests near 300 K, some in PBEsol, crystals that were too anharmonic for this method or had imaginary modes came out at 0.3 to 4 times the measured value."}, "notes": ["Te and Se are ordered here on sites with like surroundings, over which a real sample may mix them at random. The conductivity is the ordered model's. Scattering by disorder is left out, so the disordered alloy's may be several times lower, above all where it mixes unlike masses.", "An element's sites are numbered in the order in which the structure lists them.", "Wavevectors q are in the reciprocal axes of the conventional cell.", "The values leave out spin–orbit coupling.", "The remaining notes are on the crystal's structure and ground state.", "The ground state's two gaps alone don't show whether spin–orbit coupling has inverted the bands.", "r²SCAN+rVV10 puts Cu's and Ag's filled d levels too high, so such a compound's gap is typically 0.6 to 1.1 eV too narrow, and can close.", "With spin–orbit coupling a gap in r²SCAN+rVV10 is usually too narrow, unless the bands are inverted, so it needn't be nearer the real one than the gap without."], "caution": "Some of these results are doubtful; see the notes after them.", "values": {"conductivity_W_per_m_K": null}, "structure": {"cell": {"a": 8.814, "b": 8.83, "c": 7.515, "beta": 125.11}, "sites": [["Ag", "4b", 0, 0.2282, 0], ["Hg", "2a", 0.5667, 0, 0.4969], ["Ge", "2a", 0.0344, 0, 0.4705], ["Te", "2a", 0.6693, 0, 0.2061], ["Te", "4b", 0.1261, 0.2315, 0.7309], ["Se", "2a", 0.1574, 0, 0.2616]], "relaxed_in": "r²SCAN+rVV10", "starting_structure": "a calculated one from the Open Quantum Materials Database"}, "ground_state": {"method": "r²SCAN+rVV10", "program": "dft", "energy_above_hull_meV_per_atom": 27, "magnetic_order": "none"}, "notes_on_the_results": {"notes": ["The conductivity isn't settled, since at 300 K the calculated widths of its phonons are on average 9.9% of their frequencies, and we trust this perturbation theory only up to 8%. Without four-phonon scattering, whose calculated rates are unsure once they are so high, the mean width would be 5.7%. The fitted force constants give no imaginary phonon.", "The solution itself came to 0.26 W/(m K), as a mean over directions. That and the figures below may be far off, and count as no values. In our tests, crystals that were too anharmonic mostly came out at 0.4 to 0.9 times their measured conductivities, but CuI at 4 times. The force constants were fitted to the forces in 178 randomly displaced supercells, without the long-range forces of Born charges, for which the crystal's gap in r²SCAN+rVV10 is too narrow.", "By direction, the solution came to 0.24 W/(m K) along a, 0.29 along b and 0.25 along c.", "The heat capacity is 1.34 MJ/(m³ K). In displacements as large as classical thermal motion's, the cubic forces are 25% of the harmonic ones. The strongest bonds set that figure, which says little of a loosely held atom. Over all the modes, most of which carry little heat, the phonons' widths are on average 9.9% of their frequencies, and would be 5.7% without four-phonon scattering. Four-phonon collisions make 44% of the scattering of those that carry the heat.", "Half of the heat is carried by phonons below 18 cm⁻¹, and nine tenths below 69, in a spectrum that reaches 264 and whose widest gap runs from 216 to 258. Half is carried by free paths of over 3.4 nm, in modes that hold 0.77% of the heat capacity. Half is carried by phonons that are faster than 1.1 km/s, and half by those that live longer than 3.9 ps. These medians follow whichever modes still carry the heat, so more scattering can raise them.", "By frequency, in steps of 10 cm⁻¹ from zero, the shares of the heat are 24, 30, 12, 7, 7, 4, 6, 2, 2 and 2%, with 4% above 100. By branch, counted from the lowest at each wavevector, the first 6 carry 25, 26, 9, 5, 4 and 6%, and the other 18 together 25%.", "These are the 8 modes with the largest shares of the heat on this mesh of 1,458 wavevectors, each with its number of equivalent wavevectors, its frequency, speed and lifetime, and their joint share: branch 1 at q = (1/9, 1/9, −1/9), ×4, 8 cm⁻¹, 1.5 km/s, 21 ps, 2.4%; branch 1 at q = (1/9, 1/9, 0), ×4, 8 cm⁻¹, 1.4 km/s, 22 ps, 2.4%; branch 2 at q = (0, 0, 1/9), ×2, 10 cm⁻¹, 1.6 km/s, 30 ps, 2.3%; branch 2 at q = (1/9, 0, −1/9), ×2, 7 cm⁻¹, 1.3 km/s, 42 ps, 2.2%; branch 1 at q = (0, 1/9, 0), ×2, 5 cm⁻¹, 1.1 km/s, 68 ps, 2.0%; branch 2 at q = (0, 1/9, 0), ×2, 7 cm⁻¹, 1.6 km/s, 31 ps, 2.0%; branch 1 at q = (1/9, 0, 0), ×2, 5 cm⁻¹, 1.4 km/s, 29 ps, 1.9%; branch 2 at q = (0, 1/9, 1/9), ×4, 11 cm⁻¹, 1.4 km/s, 17 ps, 1.7%. The modes nearest Γ also stand for the longer waves that the mesh misses, so their shares, and those of the lowest frequencies, depend on the mesh. The four-phonon rates are sampled at random, so the lifetime and share of a mode that is scattered mostly that way can be far off.", "It would be 66% higher without four-phonon scattering, 1% higher with one isotope of each element, and the same by relaxation times, which treat every collision as resisting the flow. Tunnelling between modes gives 44% of it, or 0.12 W/(m K), which is left out of the shares of the heat above. Our own correction for the longest sound waves, which phono3py's mesh samples poorly, gives 7% of the conductivity. In grains of 100 nm, whose walls scatter every phonon, it is 0.24 W/(m K), or 92% as much. Of the heat in those grains, tunnelling aside, half is carried below 21 cm⁻¹ and nine tenths below 71, and the lowest three branches carry 55%. With the bulk crystal's tunnelling, the conductivity within such a grain is 0.22 W/(m K) along a, 0.28 along b and 0.23 along c. Tunnelling isn't calculated again for the mean values without four-phonon scattering, with one isotope of each element and in grains, but is held at 0.12 W/(m K).", "By the fitted force constants, the lowest optical mode at Γ is 16 cm⁻¹, moving the atoms mostly along b, with 40% of its kinetic energy on Ag, 30% on Hg and 27% on Te (15% on Te2 and 12% on Te1); and the lowest mode of the waves that double the cell, at q = (0, 0, 1/2), is 11 cm⁻¹, with 66% of its kinetic energy on Ag and 32% on Te (17% on Te2 and 15% on Te1). Under 40 cm⁻¹ the fit can be off by tens of cm⁻¹, and can hide a weak instability.", "At 300 K its phonons are strongly damped. Heat then also shifts their frequencies, which is left out, and can change the value by a third or more.", "A separate calculation of its harmonic spectrum, by frozen waves, found no imaginary mode at its own wavevectors.", "The remaining notes are on the crystal's structure and ground state.", "The crystal's relaxation moved far from the starting structure."]}, "run_times": {"this_property": ["Drawing of randomly displaced supercells: 1 s on 4 vCPUs (AMD EPYC).", "r²SCAN+rVV10 single point, 182 runs: from 16 s (32 atoms, 16 k-points) to 91 s (40 atoms, 24 k-points) on 16 vCPUs, summing to 1.7 h.", "phono3py and FourPhonon, phonon Boltzmann transport with three-phonon scattering and randomly sampled four-phonon processes, after a fit of force constants to given forces (8 atoms, 1,458 three-phonon q-points): 4.8 min on 16 vCPUs (Intel Xeon).", "Together these used 28 vCPU-hours."]}}